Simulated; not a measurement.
{"formula": "ZrCuZn", "space_group": "P-62m", "property": "relaxed structure and formation energy", "method": {"name": "r²SCAN", "program": "dft", "known_error": "On alloys and other crystals with few anions or none in our tests, it missed measured formation enthalpies by 0.05 eV per atom and volumes by 1.5% on average. Its competing phases and elements may have used any of our builds. Put on one zero, their energies agreed within 0.13 meV per atom in nine of ten, but about one magnetic run in fifty ended in another state."}, "notes": ["DFT took every step of the relaxation. No distortion of lower symmetry was looked for, except any that an order of spins or orbitals brings, so the crystal may be unstable against one.", "The hull is built from a list of measured and predicted phases of these elements, in the same method. Most of those were relaxed by a learned potential and then loosely by DFT, which in a few left the potential's cell as it was.", "In our tests the cohesive energies of 22 transition metals missed by 0.4 eV per atom on average, and a compound carries its elements' errors in proportion.", "The states at the Fermi level are averaged over about 0.1 eV.", "A label such as Cu1 counts that element's sites, in the structure's order.", "The formation energy is relative to ω-Zr (lower in r²SCAN than its usual form), fcc Cu and hcp Zn.", "Our list of phases has no other structure of this formula, so none was compared."], "structure": {"cell": {"a": 6.81, "c": 3.596}, "sites": [["Zr", "3f", 0.4088, 0, 0], ["Cu", "1a", 0, 0, 0], ["Cu", "2d", "1/3", "2/3", 0.5], ["Zn", "3g", 0.7454, 0, 0.5]], "relaxed_in": "r²SCAN", "before_relaxation": {"source": "a calculated one from the Alexandria database", "space_group": "P-62m", "cell": {"a": 6.88, "c": 3.621}, "sites": [["Zr", "3f", 0.4079, 0, 0], ["Cu", "1a", 0, 0, 0], ["Cu", "2d", "1/3", "2/3", 0.5], ["Zn", "3g", 0.7432, 0, 0.5]]}}, "values": {"formation_energy_eV_per_atom": -0.282, "energy_above_hull_meV_per_atom": 4, "cohesive_energy_eV_per_atom": 3.97, "band_gap_eV": 0.0, "states_at_fermi_level_per_eV_per_atom": 0.7, "unenhanced_sommerfeld_coefficient_mJ_per_K2_per_mol_of_atoms": 1.64, "density_g_per_cm3": 7.59, "volume_Å3_per_atom": 16.05, "magnetic_order": "none", "dimensions_of_bonding": 3, "is_polar": false, "nearest_neighbours_Å": {"Cu–Zn": 2.5, "Zr–Cu": 2.74}, "neighbours": {"Zr": "5 Cu (4 at 2.74 and 1 at 2.78 Å), 6 Zn (2 at 2.91 and 4 at 3.03 Å) and 6 Zr (4 at 3.57 and 2 at 3.60 Å)", "Cu1": "6 Zn at 2.50 Å and 3 Zr at 2.78 Å", "Cu2": "3 Zn at 2.58 Å and 6 Zr at 2.74 Å", "Zn": "4 Cu (2 at 2.50 and 2 at 2.58 Å), 6 Zr (2 at 2.91 and 4 at 3.03 Å) and 2 Zn at 3.00 Å"}, "shortest_distances_of_other_pairs_Å": {"Cu–Cu": 3.6}, "lowest_mixture_of_other_formulas": [{"formula": "Zr3Cu2Zn4", "space_group": "P-6", "share_of_atoms": 0.75, "formation_energy_eV_per_atom": -0.321, "structure_is_from": "our own calculations"}, {"formula": "Zr3Cu8", "space_group": "Pnma", "share_of_atoms": 0.141, "formation_energy_eV_per_atom": -0.181, "structure_is_from": "the Materials Project"}, {"formula": "Zr7Cu10", "space_group": "Cmce", "share_of_atoms": 0.109, "formation_energy_eV_per_atom": -0.183, "structure_is_from": "the Materials Project"}], "energy_above_that_mixture_meV_per_atom": 4}, "notes_on_the_results": {"notes": ["The relaxed crystal is itself among the listed phases, one from Alexandria.", "No lower state came from starting with parallel or opposed spins."]}, "run_times": {"relaxation_and_ground_state": ["The learned potential PET-MAD, first guess at the structure, which DFT may not use (9 atoms): 13 s on 4 vCPUs (AMD EPYC).", "r²SCAN single point, 17 runs: from 11 s (9 atoms, 250 k-points, light settings) to 93 s (9 atoms, 768 k-points, spin-polarised) on 4 vCPUs (AMD EPYC), summing to 9.4 min.", "r²SCAN single point, 7 runs (18 atoms, spin-polarised, light settings): from 13 s to 36 s (both of those: 180 k-points) on 16 vCPUs (AMD EPYC), summing to 3.0 min.", "r²SCAN relaxation (9 atoms, 360 k-points, spin-polarised, 7 steps): 22 s on 16 vCPUs (AMD EPYC).", "r²SCAN relaxation, 2 runs (9 atoms): 12 s (128 k-points, 4 steps) and 36 s (396 k-points, 5 steps) on 4 vCPUs (AMD EPYC).", "r²SCAN single point with band energies (9 atoms, 396 k-points, bands at 148 k-points): 12 s on 16 vCPUs (AMD EPYC).", "Together these used 99 vCPU-minutes."]}}